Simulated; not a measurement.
{"material": "amorphous SiO₂/largely crystalline HfO₂ with an oxide layer of 75% Ce and 25% Eu", "family": "dipole layers between amorphous silica and largely crystalline hafnia", "design": {"dopant": "Eu", "codopant": "Ce", "share": 75}, "added_cations_1e14_per_cm2": {"Ce": 5.44, "Eu": 1.81}, "method": "Learned potentials made this structure. NEP89 quenched the two films, and PET-MAD relaxed them, and then, with every mass set to 25 u, melted the middle of the stack at 5000 K, held it at 3200 K for 4.5 ps, cooled it to 1400 K in 9 ps and then to 100 K, and relaxed it. r²SCAN in VASP at 420 eV (PAW, Γ point, dipole correction) then relaxed it for up to 12 steps, towards 0.12 eV/Å. Atoms tagged 0 stayed where the potentials put them, and those tagged 2 moved as one body. A threshold shift is the vacuum step of a blank, which is the same stack with a layer of HfO₂, less this stack's. The learned potential is poor for open 4f shells, so it melted Y in place of Eu, and only the DFT relaxation tells the two apart. There Eu is trivalent, with its 4f electrons held in the core, so their levels are left out of the gap. Our DFT code has no PAW file of Eu, Gd or Yb with 4f in the core, so VASP calculated these cells. The undoped ones are our DFT code's.", "check_against_measurements": "This method missed its check: for six elements, differences between mean shifts were 0.32 V off, where 0.25 was allowed and predicting no change gives 0.44. That supports a large change's direction, and not its size. The other quantities are unchecked. No measured shift was compared for Ce. No measured shift was compared for Eu.", "limits": "There is no silicon channel, gate metal or fixed charge, and the layer was put at the interface by hand. The potentials have no explicit long-range electrostatics. PET-MAD's energies favour large dipoles more than r²SCAN's do, so it probably exaggerates differences between layers. The slab's free faces can set its gap. The melt's height is fixed by an assumed volume for each oxide, which the added thickness mostly repeats.", "note": "This is one small glass. Its step scatters from glass to glass by 0.6 to 1.2 V, depending on the layer, so only the mean of many is a prediction. A state's shares are of its weight inside VASP's PAW spheres, and another division would give other shares.", "zero_of_the_shifts": "The blank only adds HfO₂ to HfO₂, which should shift nothing, yet its vacuum step lies 0.26 ± 0.05 V from that of the stack with no layer, for an unknown cause. So the zero of these shifts is unsure by about that much, and those from the blank were mostly more negative than the measured ones.", "threshold_shift_of_all_cells_V": {"mean": -0.483, "standard_error": 0.062, "cells": 123, "mean_from_the_stack_with_no_layer": -0.203}, "r2SCAN": {"vacuum_step_hafnia_less_silica_eV": -1.266, "slab_gap_eV": 1.121, "highest_filled_state_shares": {"O": 0.94, "Si": 0.0, "Hf": 0.05, "Eu": 0.0, "Ce": 0.01}, "lowest_empty_state_shares": {"O": 0.01, "Si": 0.0, "Hf": 0.0, "Eu": 0.0, "Ce": 0.99}, "threshold_shift_V": 0.47, "largest_force_left_eV_per_angstrom": 0.12, "dopants": {"Ce": {"effective_coordination_number": 5.17, "oxygen_bond_angstrom": 2.25, "share_of_its_oxygens_on_Si": 0.24, "share_of_its_oxygens_on_Hf": 0.72}, "Eu": {"effective_coordination_number": 4.82, "oxygen_bond_angstrom": 2.28, "share_of_its_oxygens_on_Si": 0.44, "share_of_its_oxygens_on_Hf": 0.67}}, "Si_O_Si_bridges": 43, "oxygens_on_one_Si": 10, "O_O_bonds": 0}, "structure_from_the_learned_potentials": {"cell_angstrom": [10.5, 10.5, 29.0], "elements": "O Si O O Si O O O Si O O O Si Si O O Si O O Si Si Si O O O O O O O Si Si O O Si O Si Si O Si O O O O O O O Si O O Si O Si O Si O Si O O O Si O O O Si O O Si Si O O O O O O Hf O O Hf O Hf O Hf O O Hf O O O O O O Hf O O Hf Hf O O Hf O Hf O O O O O O Hf Hf Hf O Hf O Hf Hf O Hf O O O O Hf O O O Hf Hf O O Hf O O O Hf O O Hf O O O Hf O O O O O O Eu Ce Eu O O O O Ce O O O Ce Ce Ce O O O O Ce O", "tags": "11101001111001111000000001101101110011010000100011111010011010010000101122212222121121212211212111112211211111222112112211221221122212111222122111111111111111111111111", "positions_angstrom": [[10.282, 7.423, 12.146], [9.627, 8.913, 11.986], [5.954, 6.112, 8.908], [5.727, 4.44, 7.105], [1.393, 0.214, 13.208], [9.86, 3.636, 5.705], [4.069, 10.345, 7.444], [7.25, 7.908, 10.072], [0.916, 3.309, 10.721], [6.851, 3.735, 9.386], [0.725, 1.65, 13.61], [3.89, 1.062, 5.101], [5.192, 7.603, 5.889], [6.162, 0.844, 11.863], [0.983, 4.486, 9.583], [3.24, 5.752, 8.882], [1.624, 5.887, 9.038], [2.062, 2.992, 5.454], [9.553, 6.292, 5.863], [6.739, 4.906, 8.262], [4.602, 10.347, 5.898], [10.162, 10.208, 6.331], [0.714, 2.523, 7.641], [4.682, 3.587, 5.017], [3.867, 2.398, 7.36], [8.545, 9.114, 13.162], [3.516, 5.382, 20.376], [0.279, 1.008, 5.534], [8.71, 2.019, 8.747], [8.407, 8.582, 9.194], [3.622, 2.554, 5.74], [1.408, 7.002, 10.201], [4.81, 1.796, 11.807], [5.894, 8.231, 10.92], [6.201, 0.14, 6.066], [4.479, 6.776, 8.733], [1.326, 6.92, 11.832], [0.516, 1.804, 10.073], [4.22, 1.172, 8.386], [3.367, 1.042, 9.718], [7.399, 4.626, 5.129], [4.439, 8.884, 5.191], [8.222, 4.952, 7.576], [5.248, 6.187, 5.094], [5.838, 1.413, 8.758], [1.017, 6.368, 7.57], [5.783, 4.693, 5.512], [9.318, 7.638, 8.199], [2.245, 7.762, 12.811], [2.846, 4.976, 13.359], [2.65, 0.468, 12.217], [3.28, 1.581, 11.255], [2.436, 2.962, 11.201], [8.778, 4.847, 6.029], [5.843, 9.842, 11.337], [7.301, 9.563, 6.568], [8.658, 9.953, 5.79], [4.343, 5.334, 12.969], [3.459, 7.567, 16.237], [10.303, 7.266, 6.954], [7.321, 1.538, 10.871], [10.142, 0.188, 7.885], [4.367, 7.405, 7.259], [7.19, 2.15, 9.342], [7.586, 9.566, 8.171], [0.325, 8.695, 6.3], [10.347, 1.604, 8.652], [0.586, 2.57, 6.026], [10.174, 3.447, 11.751], [6.732, 8.081, 6.166], [9.297, 9.238, 10.396], [4.602, 7.898, 9.933], [8.704, 9.471, 21.969], [5.204, 6.748, 22.168], [1.705, 8.222, 23.554], [10.324, 4.786, 15.827], [3.446, 1.827, 23.978], [10.451, 0.386, 22.448], [5.197, 4.219, 21.971], [10.451, 5.635, 22.455], [5.922, 8.028, 14.925], [5.206, 8.222, 23.558], [6.562, 2.634, 16.19], [7.852, 6.302, 14.869], [6.952, 0.384, 22.455], [10.474, 10.387, 20.237], [6.95, 1.824, 23.983], [6.654, 5.408, 20.298], [10.454, 9.518, 23.921], [1.702, 6.748, 22.166], [0.009, 5.451, 20.221], [1.735, 4.402, 19.72], [1.701, 1.498, 22.162], [10.226, 7.727, 16.109], [8.698, 2.971, 23.559], [3.216, 1.536, 17.466], [3.478, 0.251, 20.405], [3.975, 0.363, 16.044], [10.49, 1.262, 18.457], [3.732, 8.221, 20.162], [1.698, 2.97, 23.555], [6.957, 9.518, 23.931], [4.874, 5.558, 18.201], [1.157, 1.968, 16.886], [3.454, 7.078, 23.978], [8.785, 5.345, 17.877], [1.739, 5.307, 17.904], [5.196, 6.926, 19.667], [4.98, 9.15, 16.288], [3.551, 5.548, 16.671], [10.451, 1.823, 23.979], [3.452, 5.635, 22.453], [8.703, 6.748, 22.167], [5.994, 6.223, 13.87], [10.434, 6.766, 17.851], [8.701, 1.501, 22.165], [1.952, 9.324, 19.863], [6.938, 2.827, 19.219], [3.456, 9.52, 23.929], [10.455, 7.076, 23.982], [9.105, 7.793, 18.863], [8.496, 9.309, 19.861], [5.209, 9.469, 21.973], [5.202, 1.497, 22.169], [3.113, 2.954, 19.131], [8.705, 8.222, 23.555], [6.951, 5.634, 22.456], [2.896, 3.375, 13.746], [8.923, 2.526, 17.628], [3.451, 0.384, 22.452], [6.942, 4.266, 23.932], [1.708, 9.469, 21.968], [1.854, 0.217, 18.379], [5.198, 2.972, 23.557], [5.152, 8.601, 18.17], [1.282, 7.899, 18.749], [5.204, 9.89, 19.807], [8.693, 4.221, 21.974], [6.956, 7.074, 23.983], [1.699, 4.219, 21.972], [7.15, 1.314, 17.61], [10.444, 4.266, 23.928], [3.447, 4.269, 23.929], [6.976, 0.263, 20.327], [1.671, 9.906, 14.528], [0.168, 10.153, 12.261], [6.835, 1.157, 13.291], [1.685, 7.848, 14.93], [5.15, 3.048, 14.545], [8.138, 8.477, 15.196], [5.15, 1.037, 18.395], [3.465, 3.289, 16.387], [1.659, 5.345, 12.263], [8.768, 0.109, 18.288], [5.094, 3.646, 19.734], [6.866, 10.095, 16.428], [6.731, 4.16, 13.809], [0.267, 2.866, 19.607], [8.733, 4.121, 19.543], [9.095, 1.873, 12.786], [1.067, 3.269, 15.214], [9.2, 2.793, 14.584], [2.308, 5.559, 14.828], [6.016, 7.323, 12.222], [6.67, 8.249, 20.086], [8.226, 4.375, 15.833], [5.109, 5.191, 15.477]]}, "structure_after_r2SCAN": {"cell_angstrom": [10.5, 10.5, 29.0], "elements": "O Si O O Si O O O Si O O O Si Si O O Si O O Si Si Si O O O O O O O Si Si O O Si O Si Si O Si O O O O O O O Si O O Si O Si O Si O Si O O O Si O O O Si O O Si Si O O O O O O Hf O O Hf O Hf O Hf O O Hf O O O O O O Hf O O Hf Hf O O Hf O Hf O O O O O O Hf Hf Hf O Hf O Hf Hf O Hf O O O O Hf O O O Hf Hf O O Hf O O O Hf O O Hf O O O Hf O O O O O O Eu Ce Eu O O O O Ce O O O Ce Ce Ce O O O O Ce O", "tags": "11101001111001111000000001101101110011010000100011111010011010010000101122212222121121212211212111112211211111222112112211221221122212111222122111111111111111111111111", "positions_angstrom": [[10.331, 7.563, 12.185], [9.668, 9.04, 11.933], [5.955, 6.114, 8.912], [5.727, 4.44, 7.105], [1.379, 0.322, 13.163], [9.86, 3.636, 5.705], [4.069, 10.345, 7.444], [7.249, 7.951, 10.068], [0.891, 3.366, 10.695], [6.85, 3.732, 9.382], [0.68, 1.739, 13.566], [3.89, 1.062, 5.101], [5.192, 7.603, 5.889], [6.141, 0.899, 11.824], [0.943, 4.534, 9.56], [3.234, 5.765, 8.915], [1.616, 5.919, 9.03], [2.062, 2.992, 5.454], [9.553, 6.292, 5.863], [6.739, 4.906, 8.262], [4.602, 10.347, 5.898], [10.162, 10.208, 6.331], [0.714, 2.523, 7.641], [4.682, 3.587, 5.017], [3.867, 2.398, 7.36], [8.585, 9.348, 13.087], [3.366, 5.528, 20.178], [0.279, 1.008, 5.534], [8.704, 2.018, 8.715], [8.415, 8.592, 9.179], [3.622, 2.554, 5.74], [1.367, 7.081, 10.143], [4.821, 1.89, 11.729], [5.875, 8.302, 10.873], [6.201, 0.14, 6.066], [4.479, 6.776, 8.733], [1.35, 7.026, 11.768], [0.47, 1.851, 10.088], [4.22, 1.172, 8.386], [3.348, 1.044, 9.71], [7.399, 4.626, 5.129], [4.439, 8.884, 5.191], [8.222, 4.952, 7.576], [5.248, 6.187, 5.094], [5.835, 1.41, 8.756], [1.017, 6.368, 7.57], [5.783, 4.693, 5.512], [9.318, 7.638, 8.199], [2.321, 7.837, 12.719], [2.835, 5.043, 13.233], [2.694, 0.589, 12.262], [3.282, 1.654, 11.219], [2.432, 3.027, 11.117], [8.778, 4.847, 6.029], [5.805, 9.909, 11.292], [7.301, 9.563, 6.568], [8.658, 9.953, 5.79], [4.326, 5.402, 12.845], [3.334, 7.662, 16.124], [10.303, 7.266, 6.954], [7.334, 1.553, 10.85], [10.142, 0.188, 7.885], [4.367, 7.405, 7.259], [7.191, 2.15, 9.314], [7.586, 9.566, 8.171], [0.325, 8.695, 6.3], [10.347, 1.604, 8.652], [0.586, 2.57, 6.026], [10.171, 3.515, 11.754], [6.732, 8.081, 6.166], [9.318, 9.28, 10.348], [4.595, 7.94, 9.893], [8.56, 9.633, 21.755], [5.061, 6.91, 21.954], [1.562, 8.384, 23.34], [10.246, 4.964, 15.633], [3.303, 1.988, 23.764], [10.308, 0.548, 22.234], [5.054, 4.381, 21.758], [10.308, 5.797, 22.241], [5.8, 8.13, 14.842], [5.063, 8.383, 23.345], [6.479, 2.751, 16.098], [7.763, 6.448, 14.748], [6.809, 0.546, 22.241], [10.326, 10.554, 20.042], [6.807, 1.986, 23.769], [6.52, 5.567, 20.117], [10.311, 9.679, 23.707], [1.559, 6.91, 21.952], [-0.116, 5.598, 19.98], [1.607, 4.513, 19.539], [1.557, 1.66, 21.948], [10.066, 7.848, 16.077], [8.555, 3.133, 23.345], [3.09, 1.647, 17.341], [3.333, 0.402, 20.2], [3.861, 0.525, 15.891], [10.368, 1.384, 18.288], [3.596, 8.375, 19.977], [1.555, 3.132, 23.342], [6.814, 9.68, 23.718], [4.774, 5.691, 18.06], [1.052, 2.13, 16.769], [3.31, 7.24, 23.764], [8.655, 5.454, 17.706], [1.634, 5.409, 17.72], [5.072, 7.101, 19.502], [4.83, 9.284, 16.131], [3.455, 5.666, 16.55], [10.307, 1.985, 23.765], [3.309, 5.797, 22.239], [8.56, 6.91, 21.953], [5.925, 6.329, 13.808], [10.288, 6.874, 17.801], [8.558, 1.663, 21.952], [1.822, 9.461, 19.687], [6.799, 2.984, 19.038], [3.313, 9.682, 23.716], [10.312, 7.237, 23.768], [8.95, 7.904, 18.76], [8.359, 9.466, 19.673], [5.066, 9.63, 21.759], [5.059, 1.659, 21.955], [2.982, 3.087, 18.977], [8.562, 8.384, 23.342], [6.808, 5.795, 22.242], [2.867, 3.446, 13.627], [8.81, 2.638, 17.534], [3.308, 0.546, 22.238], [6.798, 4.428, 23.719], [1.565, 9.631, 21.755], [1.717, 0.31, 18.182], [5.055, 3.134, 23.344], [5.008, 8.743, 18.002], [1.155, 8.001, 18.641], [5.058, 10.043, 19.623], [8.549, 4.382, 21.761], [6.812, 7.236, 23.77], [1.555, 4.381, 21.758], [7.028, 1.438, 17.509], [10.3, 4.428, 23.715], [3.304, 4.431, 23.716], [6.847, 0.427, 20.09], [1.56, 9.976, 14.476], [0.234, 10.267, 12.127], [6.79, 1.218, 13.265], [1.503, 7.877, 14.836], [5.067, 3.131, 14.465], [8.052, 8.655, 15.151], [5.006, 1.188, 18.239], [3.381, 3.404, 16.28], [1.635, 5.432, 12.172], [8.664, 0.199, 18.058], [4.961, 3.838, 19.542], [6.675, 10.248, 16.32], [6.678, 4.272, 13.745], [0.151, 2.996, 19.438], [8.615, 4.224, 19.389], [9.05, 1.924, 12.744], [1.015, 3.434, 15.099], [9.13, 2.849, 14.531], [2.282, 5.606, 14.706], [5.993, 7.414, 12.182], [6.533, 8.416, 19.905], [8.142, 4.497, 15.68], [5.024, 5.292, 15.376]]}, "run_times": ["melt and quench of 2 cells with the learned potential PET-MAD, 64 runs (167 atoms): 2,068 to 5,262 s each on 4 vCPUs (AMD EPYC, Intel Xeon).", "r²SCAN relaxation in VASP, 128 runs (167 atoms): 1,281 to 13,931 s each on 16 vCPUs (AMD EPYC, Intel Xeon).", "HSE06 single point in VASP, 4 runs (167 atoms): 1,666 to 3,541 s each on 16 vCPUs (AMD EPYC, Intel Xeon)."]}